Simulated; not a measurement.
{"material": "amorphous Al₄₈Li₃₅Si₁₇ oxide", "family": "silicate glasses and oxynitrides", "design": {"base": "Al", "second": "Li", "second_percent": 35, "third": "Si", "third_percent": 17, "fourth": null, "fourth_percent": 0, "nitrogen": 0}, "nominal_atomic_percent": {"Al": 21.48, "Li": 15.66, "O": 55.26, "Si": 7.61}, "method": "One cell of this glass, which learned potentials quenched from the melt and DFT then relaxed. One cell's values scatter about the glass's. Springs kept the hot anions from pairing. So fast a quench leaves more disorder than a real glass has, and the composition may really crystallise or unmix. VASP then calculated the cells in r²SCAN+rVV10 at one k-point, without spin. A cell counts as relaxed if no force is over 0.15 eV/Å. A learned potential proposes how the ions follow a strain or a field, and directions in which it slides are pinned. That can leave one cell's modulus a fifth too high. The moduli are Voigt's averages, an upper bound. Neighbours are counted within 1.32 times the cation's usual distance to its three nearest anions, and their means are over the cations. The mean bond length averages each kind of bond's median. The formation energy is from the elements' crystals and molecules, whose runs had their own cutoff and k-meshes, with no correction. The electrons' responses are plain r²SCAN's. The spectrum is of independent electrons on a finer mesh, with the empty bands raised by HSE06's shift. Tauc's line is fitted where α is 30,000 to 200,000 per cm, and no gap is given where it ends well below the cells' lowest transitions. The index is at 633 nm, from ε∞ in a finite field, with that spectrum's dispersion.", "check_against_measurements": {"summary": "Against measurements on dense films and bulk glasses of oxides and oxynitrides, this method's mean error, and its root-mean-square error in a change, were: density 1% low and 5% (45 cases); Young's modulus 18% low and 21% (29 cases); index 1% high and 3% (34 cases); dielectric constant κ 3% low and 37% (76 cases); Tauc gap 13% low and 23% (31 cases, and 1 with no value). Over amorphous materials of all sorts, they were 1% high and 2% for 50 bond lengths, and 1% high and 13% for 53 coordination numbers. No formation energy or thermal conductivity was compared.", "properties": {"density": {"bar": "met", "least_change_taken_as_resolved": "12%"}, "Young's modulus": {"bar": "missed, with an error in a change of 21% (23% among films), against a bar of 11% and 64% for predicting no change", "least_change_taken_as_resolved": "26%"}, "refractive index": {"bar": "missed, with an error in a change of 4.1% among films, against a bar of 3.5% and 19% for predicting no change", "least_change_taken_as_resolved": "7%"}, "dielectric constant κ": {"bar": "missed, with an error in a change of 37% (45% among films), against a bar of 15% and 90% for predicting no change", "least_change_taken_as_resolved": "57%"}, "Tauc gap": {"bar": "missed, with an error in a change of 23%, against a bar of 9% and 39% for predicting no change", "least_change_taken_as_resolved": "26%"}, "mean bond length": {"bar": "missed, with an error in a change of 2.7% among films, against a bar of 2% and 22% for predicting no change", "least_change_taken_as_resolved": "4%"}, "mean coordination number": {"bar": "missed, with an error in a change of 13% (15% among films), against a bar of 10% and 69% for predicting no change", "least_change_taken_as_resolved": "17%"}}}, "atoms_in_the_cell": {"Al": 22, "Li": 16, "O": 57, "Si": 8}, "density_g_per_cm3": 2.702, "youngs_modulus_gpa": 113.869, "mean_coordination": 4.174, "mean_bond_length_angstrom": 1.832, "formation_energy_ev_per_atom": -2.976, "static_dielectric_constant": 7.894, "refractive_index": 1.613, "tauc_gap_ev": 5.75, "bulk_modulus_gpa": 72.682, "shear_modulus_gpa": 45.956, "electronic_dielectric_constant": 2.566, "hse06_gap_between_levels_at_gamma_ev": 5.6, "failures": [], "structure_from_the_learned_potential": {"cubic_cell_side_angstrom": 10.412, "positions_angstrom": {"Al": [[5.587, 0.401, 4.763], [9.664, 9.53, 4.026], [6.18, 5.817, 9.945], [8.237, 6.953, 1.685], [5.528, 0.838, 1.696], [9.939, 4.087, 2.564], [7.321, 5.47, 3.994], [4.259, 3.439, 6.862], [1.797, 9.947, 4.064], [4.794, 8.749, 0.188], [8.297, 1.034, 5.878], [0.313, 6.946, 2.85], [5.555, 7.994, 2.841], [1.504, 7.691, 5.541], [9.729, 8.05, 9.617], [0.139, 6.041, 7.423], [1.982, 8.707, 1.0], [7.601, 6.205, 6.985], [4.49, 8.049, 5.385], [1.696, 10.192, 9.221], [4.52, 5.019, 3.945], [7.181, 3.535, 8.129]], "Li": [[3.129, 6.766, 8.123], [0.681, 1.858, 4.492], [8.701, 5.115, 9.905], [6.515, 2.581, 3.592], [1.66, 4.799, 5.141], [5.704, 0.895, 7.944], [1.49, 2.494, 8.297], [6.148, 4.111, 1.428], [0.343, 1.045, 1.595], [7.429, 9.558, 0.072], [7.34, 8.1, 4.956], [1.041, 5.843, 0.16], [8.859, 8.62, 6.81], [2.898, 7.48, 3.161], [3.264, 6.201, 1.188], [3.504, 2.128, 3.948]], "O": [[8.839, 4.38, 4.238], [7.103, 7.909, 7.427], [9.175, 9.297, 8.483], [2.367, 0.917, 5.032], [2.912, 8.632, 4.997], [7.019, 5.347, 8.47], [0.268, 4.462, 6.478], [5.718, 9.644, 9.046], [7.993, 3.233, 9.699], [5.718, 2.802, 7.616], [3.969, 3.92, 5.18], [9.279, 2.735, 1.624], [3.143, 9.119, 10.134], [8.443, 8.027, 0.353], [4.437, 1.268, 0.432], [0.235, 0.412, 3.369], [5.941, 9.528, 1.468], [4.561, 7.898, 7.114], [5.664, 9.034, 4.396], [4.989, 1.173, 3.313], [4.985, 4.599, 10.349], [4.432, 7.579, 1.57], [9.22, 6.76, 6.588], [2.991, 2.233, 7.153], [3.82, 4.773, 7.899], [6.076, 4.426, 3.32], [9.472, 8.188, 2.925], [5.415, 7.33, 9.517], [0.95, 4.336, 1.325], [6.785, 6.146, 5.47], [6.833, 2.026, 1.441], [0.994, 3.61, 3.653], [7.087, 7.067, 3.041], [10.107, 6.339, 9.147], [2.382, 9.427, 2.523], [9.592, 2.203, 5.538], [6.874, 1.514, 5.065], [2.42, 10.141, 7.613], [2.753, 2.469, 2.055], [1.242, 6.515, 4.259], [4.556, 6.789, 4.118], [8.141, 1.139, 7.65], [8.15, 4.089, 6.758], [7.335, 5.641, 0.796], [8.611, 0.776, 10.267], [0.541, 9.056, 5.113], [9.491, 5.785, 2.25], [8.437, 9.789, 5.251], [3.251, 4.917, 2.69], [1.791, 0.942, 0.202], [4.621, 0.36, 6.232], [1.608, 6.875, 7.044], [0.698, 8.996, 10.169], [2.715, 5.854, 9.876], [1.508, 7.119, 1.59], [2.84, 3.161, 9.836], [0.311, 0.991, 8.572]], "Si": [[9.212, 0.489, 8.705], [8.18, 2.223, 0.55], [3.001, 1.931, 0.505], [9.367, 3.794, 5.748], [3.049, 0.731, 6.537], [2.041, 3.899, 2.4], [5.739, 8.275, 8.167], [3.589, 4.592, 9.487]]}}, "structure_relaxed_by_dft": {"cubic_cell_side_angstrom": 10.42, "positions_angstrom": {"Al": [[5.597, 0.401, 4.757], [9.665, 9.537, 4.028], [6.185, 5.827, 9.958], [8.245, 6.968, 1.7], [5.533, 0.838, 1.686], [9.945, 4.089, 2.577], [7.335, 5.475, 3.997], [4.263, 3.441, 6.866], [1.793, 9.95, 4.066], [4.795, 8.749, 0.193], [8.302, 1.038, 5.882], [0.308, 6.949, 2.851], [5.559, 8.002, 2.845], [1.504, 7.698, 5.544], [9.737, 8.056, 9.628], [0.141, 6.043, 7.431], [1.984, 8.708, 0.998], [7.608, 6.211, 6.996], [4.492, 8.059, 5.387], [1.709, 10.195, 9.227], [4.531, 5.022, 3.953], [7.184, 3.549, 8.14]], "Li": [[3.129, 6.787, 8.131], [0.687, 1.858, 4.504], [8.711, 5.123, 9.926], [6.538, 2.581, 3.579], [1.673, 4.801, 5.157], [5.703, 0.906, 7.962], [1.479, 2.503, 8.294], [6.145, 4.114, 1.431], [0.34, 1.032, 1.586], [7.431, 9.56, 0.048], [7.342, 8.099, 4.954], [1.034, 5.847, 0.154], [8.86, 8.629, 6.809], [2.904, 7.479, 3.165], [3.271, 6.196, 1.193], [3.506, 2.126, 3.944]], "O": [[8.851, 4.379, 4.251], [7.108, 7.916, 7.434], [9.177, 9.299, 8.496], [2.366, 0.909, 5.037], [2.912, 8.639, 4.995], [7.023, 5.359, 8.481], [0.27, 4.462, 6.497], [5.728, 9.654, 9.06], [7.995, 3.237, 9.706], [5.721, 2.815, 7.629], [3.971, 3.914, 5.18], [9.286, 2.742, 1.627], [3.148, 9.131, 10.145], [8.453, 8.03, 0.357], [4.446, 1.286, 0.424], [0.234, 0.409, 3.372], [5.943, 9.533, 1.466], [4.564, 7.91, 7.117], [5.664, 9.043, 4.392], [4.997, 1.17, 3.306], [4.985, 4.61, 10.352], [4.435, 7.583, 1.575], [9.228, 6.765, 6.6], [3.002, 2.228, 7.161], [3.824, 4.78, 7.896], [6.086, 4.433, 3.325], [9.473, 8.191, 2.927], [5.42, 7.339, 9.526], [0.946, 4.35, 1.339], [6.798, 6.144, 5.477], [6.843, 2.019, 1.441], [0.995, 3.614, 3.664], [7.088, 7.074, 3.05], [10.115, 6.345, 9.155], [2.376, 9.433, 2.52], [9.601, 2.204, 5.552], [6.882, 1.519, 5.061], [2.429, 10.14, 7.619], [2.75, 2.475, 2.052], [1.244, 6.522, 4.258], [4.557, 6.791, 4.13], [8.15, 1.139, 7.656], [8.16, 4.097, 6.777], [7.334, 5.656, 0.808], [8.632, 0.78, 10.273], [0.533, 9.059, 5.116], [9.485, 5.786, 2.272], [8.435, 9.799, 5.25], [3.262, 4.918, 2.698], [1.795, 0.945, 0.19], [4.632, 0.356, 6.228], [1.61, 6.876, 7.042], [0.704, 8.999, 10.171], [2.711, 5.866, 9.875], [1.497, 7.123, 1.584], [2.837, 3.173, 9.842], [0.32, 0.981, 8.567]], "Si": [[9.226, 0.487, 8.706], [8.19, 2.226, 0.549], [3.002, 1.939, 0.5], [9.375, 3.795, 5.762], [3.057, 0.724, 6.54], [2.042, 3.907, 2.409], [5.742, 8.285, 8.173], [3.589, 4.602, 9.486]]}}, "run_times": ["melt and quench on the learned potential PET-MAD-S 1.6 (with VASP's single points, to correct its pressure), 6 runs (100 to 103 atoms): 6,308 to 7,014 s each on 4 vCPUs (AMD EPYC).", "r²SCAN+rVV10 relaxation in VASP, 6 runs (100 to 103 atoms): 211 to 345 s each on 16 vCPUs (AMD EPYC).", "r²SCAN response to a field in VASP, 4 runs (100 to 103 atoms): 522 to 887 s each on 16 vCPUs (AMD EPYC, Intel Xeon).", "r²SCAN+rVV10 force constants in VASP, 4 runs (100 to 103 atoms): 385 to 610 s each on 16 vCPUs (AMD EPYC, Intel Xeon).", "r²SCAN+rVV10 elastic constants in VASP, 6 runs (100 to 103 atoms): 539 to 919 s each on 16 vCPUs (AMD EPYC, Intel Xeon).", "HSE06 levels in VASP, 4 runs (100 to 103 atoms): 106 to 130 s each on 16 vCPUs (AMD EPYC).", "r²SCAN optical spectrum in VASP, 4 runs (100 to 103 atoms): 313 to 546 s each on 16 vCPUs (AMD EPYC, Intel Xeon)."]}